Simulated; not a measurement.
{"formula": "La6CoCl11", "space_group": "P4_2/n", "property": "relaxed structure and formation energy", "method": {"name": "r²SCAN+rVV10", "program": "dft"}, "notes": ["A learned potential took the relaxation's first steps, and DFT finished it. No distortion of lower symmetry was looked for, except any that an order of spins or orbitals brings, so the crystal may be unstable against one.", "The hull is built from a list of measured and predicted phases of these elements, in the same method. Most of those were relaxed by a learned potential and then loosely by DFT, which in a few left the potential's cell as it was.", "In our tests the cohesive energies of 22 transition metals missed by 0.4 eV per atom on average, and a compound carries its elements' errors in proportion.", "A label such as La1 counts that element's sites, in the structure's order.", "A real form can lie above another if it is made at high pressure or temperature. DFT can also misrank two forms, as r²SCAN puts rutile above anatase, and hcp Co above bcc."], "caution": "Some of these results are doubtful; see the notes after them.", "structure": {"origin_choice": 2, "cell": {"a": 11.34, "c": 14.352}, "sites": [["La", "8g", 0.0024, 0.6382, 0.3729], ["La", "8g", 0.0155, 0.6901, 0.6475], ["La", "8g", 0.0184, 0.2652, 0.9942], ["Co", "4c", 0, 0, 0], ["Cl", "4e", 0.75, 0.25, 0.4247], ["Cl", "4f", 0.25, 0.25, 0.1229], ["Cl", "4f", 0.25, 0.25, 0.6092], ["Cl", "8g", 0.0036, 0.8528, 0.4872], ["Cl", "8g", 0.0091, 0.7964, 0.2016], ["Cl", "8g", 0.0232, 0.0649, 0.2876], ["Cl", "8g", 0.1117, 0.7441, 0.8416]], "relaxed_in": "r²SCAN+rVV10", "before_relaxation": {"source": "a calculated one from the Materials Project", "space_group": "P4_2/n", "origin_choice": 2, "cell": {"a": 11.389, "c": 14.539}, "sites": [["La", "8g", 0.007, 0.6405, 0.3761], ["La", "8g", 0.0143, 0.6872, 0.6493], ["La", "8g", 0.0188, 0.2637, 0.9906], ["Co", "4c", 0, 0, 0], ["Cl", "4e", 0.75, 0.25, 0.4188], ["Cl", "4f", 0.25, 0.25, 0.1232], ["Cl", "4f", 0.25, 0.25, 0.6069], ["Cl", "8g", 0.0023, 0.8519, 0.4928], ["Cl", "8g", 0.0052, 0.7994, 0.2028], ["Cl", "8g", 0.0186, 0.0693, 0.2827], ["Cl", "8g", 0.11, 0.7382, 0.8464]]}}, "values": {"formation_energy_eV_per_atom": -2.399, "energy_above_hull_meV_per_atom": 17, "cohesive_energy_eV_per_atom": 4.89, "band_gap_eV": 0.9, "gap_is_direct": true, "least_direct_gap_eV": 0.9, "density_g_per_cm3": 4.61, "volume_Å3_per_atom": 25.64, "magnetic_order": "none", "dimensions_of_bonding": 3, "is_polar": false, "nearest_neighbours_Å": {"La–Co": 2.41, "La–Cl": 2.78}, "neighbours": {"La1": "1 Co at 2.41 Å, 6 Cl at 2.92 to 3.14 Å and 2 La at 3.74 and 3.75 Å [1 more Cl at 3.97 Å]", "La2": "7 Cl at 2.91 to 3.11 Å, 1 Co at 3.03 Å and 1 La at 3.74 Å", "La3": "7 Cl at 2.78 to 3.24 Å and 1 Co at 3.02 Å [1 more Cl at 3.98 Å]", "Co": "6 La (2 at 2.41, 2 at 3.02 and 2 at 3.03 Å, the nearest two 180° apart) [octahedron, uneven bonds, angles 86 to 94°]", "Cl1 and Cl3": "4 La at 2.93 to 3.21 Å", "Cl2": "4 La (2 at 3.11 and 2 at 3.22 Å)", "Cl4": "4 La at 2.94 to 3.24 Å", "Cl5": "4 La (1 at 2.91, 1 at 3.04 and 2 at 3.06 Å)", "Cl6": "3 La (1 at 2.91, 1 at 2.96 and 1 at 3.03 Å)", "Cl7": "3 La (1 at 2.78, 1 at 2.92 and 1 at 3.05 Å)"}, "lowest_mixture_of_other_formulas": [{"formula": "LaCl3", "space_group": "P6_3/m", "share_of_atoms": 0.556, "formation_energy_eV_per_atom": -2.871, "structure_is_from": "the Materials Project"}, {"formula": "La3CoCl3", "space_group": "I4_132", "share_of_atoms": 0.389, "formation_energy_eV_per_atom": -1.707, "structure_is_from": "Alexandria"}, {"formula": "LaCl", "space_group": "P6_3/mmc", "share_of_atoms": 0.056, "formation_energy_eV_per_atom": -1.954, "structure_is_by_analogy": true}], "energy_above_that_mixture_meV_per_atom": -32}, "notes_on_the_results": {"notes": ["Through its 6 Cl, La1 shares edges with 4 La, and corners with 8 La (La–Cl–La 85 to 171°). Through its 7 Cl, La2 shares edges with 5 La, and corners with 8 La. Through its 7 Cl, La3 shares edges with 7 La, and corners with 6 La. That count leaves out Co.", "The formation energy is relative to double hcp La, ferromagnetic fcc Co (lower in r²SCAN+rVV10 than its usual form) and Cl₂ molecules.", "The crystal lies 17 meV per atom above another structure of this formula, one built by analogy with a form of Pr₆IrCl₁₁, in space group C2/m. That structure has a formation energy of −2.416 eV per atom and 27.4 Å³ per atom, and is listed with 18 atoms in its primitive cell. On its own mesh of k-points, that structure's gap is 1.1 eV in r²SCAN+rVV10.", "The relaxed crystal is itself among the listed phases, one from the Materials Project, and the Materials Project or the COD lists a sample in its space group.", "No lower state came from starting with parallel or opposed spins.", "The band gap is direct, at A. The valence bands are as high at a point near k = (0.5, 0.5, 0.15), to within 0.01 eV. Here k is in the reciprocal axes of the conventional cell.", "At its size, the gap in r²SCAN+rVV10 is typically 20 to 40% too narrow, by our tests, and can be under half the real one."], "on_the_method": {"known_error": "On compounds with a large volume per atom in our tests, it missed measured formation enthalpies by 0.06 eV per atom and volumes by 1.7% on average. Its competing phases and elements may have used any of our builds. Put on one zero, their energies agreed within 0.13 meV per atom in nine of ten, but about one magnetic run in fifty ended in another state."}}, "run_times": {"relaxation_and_ground_state": ["The learned potential PET-OMat, first guess at the structure, which DFT may not use (72 atoms): 8 s on 4 vCPUs (AMD EPYC).", "r²SCAN+rVV10 single point, 11 runs: from 25 s (72 atoms, 8 k-points, light settings) to 1.8 min (144 atoms, 9 k-points, spin-polarised, light settings) on 16 vCPUs, summing to 11 min.", "r²SCAN+rVV10 relaxation (72 atoms, 18 k-points, 6 steps): 70 s on 16 vCPUs (Intel Xeon).", "r²SCAN+rVV10 single point with band energies, 3 runs (72 atoms, 3×3×3 k-mesh): from 37 s (bands at 5 k-points) to 62 s (bands at 18 k-points) on 16 vCPUs (Intel Xeon), summing to 2.4 min.", "Together these used 3.8 vCPU-hours."]}}